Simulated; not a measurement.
{"formula": "BaLa5Cr5TiO18", "space_group": "P3", "property": "band gap", "method": {"name": "HSE06, without phonons or spin–orbit coupling", "program": "dft", "known_error": "In our tests on 44 magnetic insulators of 3d metals, HSE06 missed the measured gap, mostly an edge of absorption, by 0.7 eV on average, and was usually too wide."}, "notes": ["Whether the gap is direct is left open, since the calculated cell is nearly 6 copies of a smaller one, whose bands it folds together.", "Excitations within a partly filled d shell can absorb light far below this gap.", "The remaining notes are on the crystal's structure and ground state.", "r²SCAN+U can choose the wrong magnetic order, or give one to a crystal that really has none."], "structure": {"cell": {"a": 5.551, "c": 26.812}, "sites": [["Ba", "1a", 0, 0, 0], ["Ba", "1b", "1/3", "2/3", 0.1711], ["La", "1a", 0, 0, 0.2569], ["La", "1a", 0, 0, 0.5044], ["La", "1a", 0, 0, 0.7518], ["La", "1b", "1/3", "2/3", 0.4221], ["La", "1b", "1/3", "2/3", 0.6694], ["La", "1b", "1/3", "2/3", 0.915], ["La", "1c", "2/3", "1/3", 0.0838], ["La", "1c", "2/3", "1/3", 0.3394], ["La", "1c", "2/3", "1/3", 0.587], ["La", "1c", "2/3", "1/3", 0.8352], ["Cr", "1a", 0, 0, 0.129], ["Cr", "1a", 0, 0, 0.3804], ["Cr", "1a", 0, 0, 0.6278], ["Cr", "1a", 0, 0, 0.8756], ["Cr", "1b", "1/3", "2/3", 0.2979], ["Cr", "1b", "1/3", "2/3", 0.5454], ["Cr", "1b", "1/3", "2/3", 0.7926], ["Cr", "1c", "2/3", "1/3", 0.4629], ["Cr", "1c", "2/3", "1/3", 0.7104], ["Cr", "1c", "2/3", "1/3", 0.9588], ["Ti", "1b", "1/3", "2/3", 0.0434], ["Ti", "1c", "2/3", "1/3", 0.2123], ["O", "3d", 0.0005, 0.4376, 0.5039], ["O", "3d", 0.0008, 0.563, 0.7512], ["O", "3d", 0.1036, 0.7707, 0.5864], ["O", "3d", 0.1065, 0.3321, 0.3387], ["O", "3d", 0.1076, 0.3343, 0.8342], ["O", "3d", 0.1203, 0.7852, 0.0867], ["O", "3d", 0.3334, 0.2291, 0.4215], ["O", "3d", 0.3336, 0.1041, 0.6689], ["O", "3d", 0.3349, 0.1456, 0.1727], ["O", "3d", 0.3428, 0.2304, 0.915], ["O", "3d", 0.4498, 0.4394, 0.258], ["O", "3d", 0.4777, 0.0002, 0.0031]], "relaxed_in": "r²SCAN+U (U = 1 eV on Cr and 1.4 eV on Ti)", "starting_structure": "a calculated one from the Materials Project"}, "values": {"band_gap_eV": 3.64, "gap_type": null, "least_direct_gap_eV": null, "sizes_of_the_largest_moments_within_atomic_spheres_μB": {"Cr": 2.42}}, "ground_state": {"method": "r²SCAN+U", "program": "dft", "energy_above_hull_meV_per_atom": 10, "band_gap_eV": 2.45, "magnetic_order": "ferrimagnetic"}, "notes_on_the_results": {"notes": ["The remaining notes are on the crystal's structure and ground state.", "The crystal's relaxation began in space group P1 with 60 atoms in the primitive cell, and ended within 0.03 Å of the higher symmetry of space group P3.", "Its opposed Cr moments are equal, as in an antiferromagnet, and it counts as ferrimagnetic only because no symmetry relates their sites."]}, "run_times": {"this_property": ["HSE06 single point with band energies (60 atoms, 9 k-points, bands at 8 k-points, spin-polarised): 8.8 min on 32 vCPUs (Intel Xeon)."]}}